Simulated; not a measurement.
{"formula": "C24H20Cl2CuN4O4", "space_group": "P-1", "property": "Bader charges", "method": {"name": "r²SCAN+rVV10, with Bader's analysis of the density", "program": "our DFT code", "known_error": "In our tests on over 100 crystals, our DFT code's and VASP's mean charges of an element differed by 0.01 e in the median, and by about 0.3 e at most, in perchlorates, where our DFT code's match a calculation with all the electrons."}, "notes": ["Sites are numbered by element in the order of the structure's list, and are given only where an element's atoms differ by 0.05 e or more.", "A Bader charge is not an oxidation state: in a salt it's usually smaller, and in an alloy it also counts how the atoms share the space.", "Our own script averages the atoms' charges, and gives any maximum of the density on a bond between two like atoms of a non-metal or metalloid to those atoms.", "The remaining notes are on the crystal's structure and ground state.", "r²SCAN binds monovalent Cu in oxides too weakly against divalent Cu and the metal, by about 0.1 eV for each Cu atom in our test against measurement. So it makes Cu₂O unstable against CuO and Cu, though the real one is stable.", "Without a U, the gap in r²SCAN+rVV10 of a compound with moments on an open d shell can be several times too narrow.", "r²SCAN+rVV10 can choose the wrong magnetic order, or give one to a crystal that really has none."], "caution": "The crystal's structure or ground state is in some doubt; see the notes after the results.", "structure": {"cell": {"a": 8.508, "b": 8.664, "c": 8.735, "alpha": 67.6, "beta": 86.53, "gamma": 62.72}, "sites": [["N", "2i", 0.1934, 0.8817, 0.8795], ["N", "2i", 0.3166, 0.9571, 0.1349], ["H", "2i", 0.0322, 0.2957, 0.4834], ["H", "2i", 0.0048, 0.9325, 0.7072], ["H", "2i", 0.1241, 0.4802, 0.8724], ["H", "2i", 0.1176, 0.4121, 0.369], ["H", "2i", 0.1891, 0.338, 0.675], ["H", "2i", 0.2202, 0.4997, 0.1255], ["H", "2i", 0.2237, 0.7631, 0.5502], ["H", "2i", 0.2709, 0.0813, 0.3022], ["H", "2i", 0.4074, 0.1175, 0.5572], ["H", "2i", 0.4506, 0.4088, 0.3349], ["Cu", "1a", 0, 0, 0], ["C", "2i", 0.1467, 0.8675, 0.7449], ["C", "2i", 0.2621, 0.3996, 0.9307], ["C", "2i", 0.2699, 0.7714, 0.6586], ["C", "2i", 0.3146, 0.4106, 0.0677], ["C", "2i", 0.3298, 0.2591, 0.7239], ["C", "2i", 0.3726, 0.9731, 0.266], ["C", "2i", 0.3691, 0.8029, 0.9366], ["C", "2i", 0.3881, 0.279, 0.8587], ["C", "2i", 0.4289, 0.8267, 0.0723], ["C", "2i", 0.4479, 0.6781, 0.7208], ["C", "2i", 0.4506, 0.1352, 0.6606], ["C", "2i", 0.5019, 0.69, 0.8629], ["O", "2i", 0.1049, 0.2992, 0.3922], ["O", "2i", 0.1514, 0.082, 0.0625], ["Cl", "2i", 0.1369, 0.6779, 0.3179]], "relaxed_in": "r²SCAN+rVV10", "starting_structure": "a measured one from the Crystallography Open Database"}, "values": {"mean_charges_e": {"N": -1.01, "H": 0.22, "Cu": 1.18, "C": 0.16, "O": -0.93, "Cl": -0.77}, "charges_of_unlike_sites_e": {"N1": -1.3, "N2": -0.72, "H1": 0.59, "H2": 0.12, "H3": 0.11, "H4": 0.59, "H5": 0.12, "H6": 0.11, "H7": 0.12, "H8": 0.19, "H9": 0.11, "H10": 0.13, "C1": 0.56, "C2": -0.01, "C3": -0.02, "C4": -0.02, "C5": 0.01, "C6": 0.43, "C7": 0.54, "C8": 0.01, "C9": 0.41, "C10": -0.04, "C11": 0.01, "C12": -0.01, "O1": -1.23, "O2": -0.63}, "mean_basin_volumes_Å3": {"N": 10.6, "H": 5.0, "Cu": 10.1, "C": 9.9, "O": 16.7, "Cl": 31.9}}, "ground_state": {"method": "r²SCAN+rVV10", "program": "our DFT code", "energy_above_hull_meV_per_atom": 267, "magnetic_order": "ferromagnetic", "kind_of_order_is_decided_in_this_method": false}, "notes_on_the_results": {"notes": ["The remaining notes are on the crystal's structure and ground state.", "The magnetic order is undecided, since the lowest states are too close to rank with confidence. The spins lie 8.5 Å or more apart and hardly couple, so they would be paramagnetic at all but the lowest temperatures."]}, "run_times": {"this_property": ["Our DFT code, r²SCAN+rVV10 single point with Bader charges (55 atoms, 80 k-points, spin-polarised): 2.1 min on 16 vCPUs (Intel Xeon)."]}}